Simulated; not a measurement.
{"formula": "Ca2ScPt3Ge4", "space_group": "P-4m2", "property": "optical response and colour of a metal", "method": {"name": "r²SCAN", "program": "dft", "known_error": "In our tests on 21 metals, its reflectance near 633 nm missed the measured one by 4 percentage points in the median, but by 19 to 28 in copper, TiN and AuAl₂, and in an earlier test by 38 in VN."}, "notes": ["The spectrum is that of independent particles, without local fields or spin–orbit coupling. The free electrons' damping isn't calculated, but taken as 0.1 eV. The transitions between bands are smeared by 0.1 eV, and their lifetimes, which would smooth peaks and dips, are left out.", "A reflectance is a flat surface's at normal incidence, and the colour is that of its mirror reflection in daylight. They and ε are means over polarisations. The film is free-standing and has that mean ε, and the sunlight is AM1.5G. The sphere is far smaller than the wavelength, and a value for a range is a mean over photon energy. The dip is the lowest clear local minimum from 390 to 750 nm, and its place is only rough.", "The lowest plasmon is taken as the first energy at which ε₁ rises through zero with an ε₂ under 2, or under 5 if that zero is sharp. The strongest peak of energy loss can lie far higher. Over 8 eV ε₁ often grazes zero, so the plasmon can be many eV wide, and another zero could have counted. Its energy hasn't been tested against measurement."], "values": {"unscreened_plasma_energy_of_free_electrons_eV": 4.14, "least_unscreened_plasma_energy_over_polarisations_eV": 3.14, "polarisation_of_plasmon_and_onset": "across c", "lowest_plasmon_eV": 14.6, "interband_onset_eV": null, "reflectance_percent": {"450 nm": 50, "550 nm": 52, "633 nm": 48, "650 nm": 48}, "permittivity_at_633_nm": {"ε1": 2.3, "ε2": 16}, "dip_in_reflectance": {"wavelength_nm": 720, "reflectance_percent": 47}, "interband_ε2": {"0.5 eV": 64, "0.75 eV": 38, "1 eV": 26, "1.25 eV": 19, "1.5 eV": 12, "2 eV": 16, "3 eV": 8.8, "5 eV": 7.0}, "colour_CIELAB": {"L*": 77, "a*": -3, "b*": 2, "C*": 3}, "sunlight_absorbed_by_an_opaque_piece_percent": 43, "daylight_through_a_10_nm_film_percent": 28, "width_of_hyperbolic_range_eV": 0.0, "absorption_of_a_small_sphere_in_water_um2_per_um3": {"400 to 700 nm": 21, "700 to 1350 nm": 8.0}, "mean_interband_ε2_from_800_to_2500_nm": 29}, "structure": {"cell": {"a": 4.216, "c": 11.002}, "sites": [["Ca", "2g", 0, 0.5, 0.2558], ["Sc", "1a", 0, 0, 0], ["Pt", "1b", 0.5, 0.5, 0], ["Pt", "2g", 0, 0.5, 0.6225], ["Ge", "1c", 0.5, 0.5, 0.5], ["Ge", "1d", 0, 0, 0.5], ["Ge", "2g", 0, 0.5, 0.8483]], "relaxed_in": "r²SCAN", "starting_structure": "a calculated one from the Alexandria database"}, "ground_state": {"method": "r²SCAN", "program": "dft", "energy_above_hull_meV_per_atom": 105, "magnetic_order": "none"}, "notes_on_the_results": {"notes": ["The free electrons' plasma energy is 4.14 eV (4.6 across c and 3.1 along c). The plasmon is given for light polarised across c, where the crystal conducts best. That polarisation's ε₁ first rises through zero at 1.90 eV, but with an ε₂ of 13 that is too damped to count as a plasmon. The lowest zero that is sharp, or has little loss, is the plasmon at 14.60 eV.", "Up to 8 eV, the mean ε₂ of the transitions between bands has a local peak of 17 at 2.1 eV. For light polarised across c, the ε₂ of the transitions between bands is already over 1 at 0.3 eV, the lowest energy that is looked at, so no onset is given. A clear window, in which it stays under 1 just above the plasmon, is looked for only where the plasmon lies under 5 eV.", "At 633 nm, depending on the polarisation, it reflects 47% across c and 50% along c, a contrast of 4 points by the unrounded values.", "The absorption of a small sphere of it in water has no strong, clear peak between 0.5 and 5 eV, but rises to 56 μm² per μm³ by 5 eV. The sphere's plasmon needs ε₁ near −3.5 and a small ε₂.", "From 4.36 eV to 6.97 eV, ε₁ is negative for one polarisation and positive for another, and that is the widest of several such stretches. But to count as hyperbolic it has to be larger in size than ε₂ in both, and no such range is 0.05 eV wide. Within that stretch it comes nearest at 5.72 eV, where ε is 2.0 + 6.4i across c and −2.2 + 5.9i along c."]}, "run_times": {"this_property": ["r²SCAN single point with independent-particle optics (10 atoms, 300 k-points, 75-point k-mesh for the optics, 160 bands, k·p interpolation between the k-points): 54 s on 4 vCPUs (AMD EPYC)."]}}